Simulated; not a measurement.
{"material": "amorphous Si₇₉B₁₁Al₁₀ oxynitride with 17% N", "family": "silicate glasses and oxynitrides", "design": {"base": "Si", "second": "B", "second_percent": 11, "third": "Al", "third_percent": 10, "fourth": null, "fourth_percent": 0, "nitrogen": 17}, "nominal_atomic_percent": {"Al": 3.64, "B": 4.01, "N": 10.81, "O": 52.78, "Si": 28.76}, "method": "One cell of this glass, which learned potentials quenched from the melt and DFT then relaxed. One cell's values scatter about the glass's. Springs kept the hot anions from pairing. So fast a quench leaves more disorder than a real glass has, and the composition may really crystallise or unmix. VASP then calculated the cells in r²SCAN+rVV10 at one k-point, without spin. A cell counts as relaxed if no force is over 0.15 eV/Å. A learned potential proposes how the ions follow a strain or a field, and directions in which it slides are pinned. That can leave one cell's modulus a fifth too high. The moduli are Voigt's averages, an upper bound. Neighbours are counted within 1.32 times the cation's usual distance to its three nearest anions, and their means are over the cations. The mean bond length averages each kind of bond's median. The formation energy is from the elements' crystals and molecules, whose runs had their own cutoff and k-meshes, with no correction. The electrons' responses are plain r²SCAN's. The spectrum is of independent electrons on a finer mesh, with the empty bands raised by HSE06's shift. Tauc's line is fitted where α is 30,000 to 200,000 per cm, and no gap is given where it ends well below the cells' lowest transitions. The index is at 633 nm, from ε∞ in a finite field, with that spectrum's dispersion.", "check_against_measurements": {"summary": "Against measurements on dense films and bulk glasses of oxides and oxynitrides, this method's mean error, and its root-mean-square error in a change, were: density 1% low and 5% (45 cases); Young's modulus 18% low and 21% (29 cases); index 1% high and 3% (34 cases); dielectric constant κ 3% low and 37% (76 cases); Tauc gap 13% low and 23% (31 cases, and 1 with no value). Over amorphous materials of all sorts, they were 1% high and 2% for 50 bond lengths, and 1% high and 13% for 53 coordination numbers. No formation energy or thermal conductivity was compared.", "properties": {"density": {"bar": "met", "least_change_taken_as_resolved": "12%"}, "Young's modulus": {"bar": "missed, with an error in a change of 21% (23% among films), against a bar of 11% and 64% for predicting no change", "least_change_taken_as_resolved": "26%"}, "refractive index": {"bar": "missed, with an error in a change of 4.1% among films, against a bar of 3.5% and 19% for predicting no change", "least_change_taken_as_resolved": "7%"}, "dielectric constant κ": {"bar": "missed, with an error in a change of 37% (45% among films), against a bar of 15% and 90% for predicting no change", "least_change_taken_as_resolved": "57%"}, "Tauc gap": {"bar": "missed, with an error in a change of 23%, against a bar of 9% and 39% for predicting no change", "least_change_taken_as_resolved": "26%"}, "mean bond length": {"bar": "missed, with an error in a change of 2.7% among films, against a bar of 2% and 22% for predicting no change", "least_change_taken_as_resolved": "4%"}, "mean coordination number": {"bar": "missed, with an error in a change of 13% (15% among films), against a bar of 10% and 69% for predicting no change", "least_change_taken_as_resolved": "17%"}}}, "caution": "Some of these results are doubtful; see the notes after them.", "atoms_in_the_cell": {"Al": 4, "B": 4, "N": 10, "O": 53, "Si": 28}, "density_g_per_cm3": 2.599, "youngs_modulus_gpa": 120.048, "mean_coordination": 3.889, "mean_bond_length_angstrom": 1.635, "formation_energy_ev_per_atom": -2.58, "bulk_modulus_gpa": 71.885, "shear_modulus_gpa": 49.133, "failures": [], "structure_from_the_learned_potential": {"cubic_cell_side_angstrom": 10.706, "positions_angstrom": {"Al": [[7.199, 8.672, 1.888], [3.029, 8.67, 10.232], [3.865, 10.564, 3.738], [7.944, 1.963, 4.595]], "B": [[6.275, 0.533, 2.085], [9.881, 5.703, 4.192], [0.455, 2.278, 1.041], [4.869, 0.324, 10.098]], "N": [[4.069, 1.32, 10.658], [2.139, 7.998, 5.851], [6.658, 8.23, 9.625], [1.963, 10.273, 10.531], [9.266, 4.935, 3.392], [10.447, 3.505, 1.323], [4.869, 7.707, 4.837], [6.403, 9.987, 7.354], [4.236, 10.331, 5.586], [5.962, 3.211, 9.907]], "O": [[0.193, 1.086, 1.658], [10.142, 5.04, 7.915], [8.952, 0.004, 6.675], [6.586, 1.185, 5.315], [0.614, 1.169, 6.558], [6.318, 5.799, 10.556], [3.084, 2.772, 6.117], [1.311, 3.567, 7.755], [10.539, 10.606, 8.741], [2.461, 0.648, 3.14], [0.909, 9.338, 2.579], [7.257, 6.329, 7.86], [8.955, 6.74, 9.867], [7.783, 4.186, 1.184], [2.315, 7.806, 0.882], [3.706, 3.476, 8.585], [2.082, 4.859, 1.737], [4.102, 7.273, 9.931], [1.094, 4.948, 10.017], [6.182, 1.773, 1.494], [10.551, 6.492, 5.011], [6.852, 5.949, 5.382], [8.132, 4.069, 6.716], [6.229, 0.284, 9.913], [8.632, 7.883, 1.514], [9.375, 2.299, 5.43], [5.312, 0.133, 2.937], [1.757, 7.003, 3.361], [4.313, 6.098, 2.602], [4.417, 3.77, 1.309], [1.723, 8.541, 8.766], [10.62, 6.277, 1.14], [10.449, 8.681, 10.525], [0.028, 0.5, 4.123], [2.111, 5.245, 5.305], [6.618, 7.621, 3.279], [8.667, 8.501, 7.905], [7.629, 8.561, 5.485], [1.499, 2.306, 0.127], [5.702, 4.315, 7.29], [1.072, 2.937, 4.52], [8.263, 4.209, 9.347], [3.489, 3.798, 3.706], [3.943, 8.146, 7.435], [7.299, 10.376, 1.843], [5.257, 1.684, 7.524], [1.884, 6.163, 7.859], [3.576, 8.784, 2.943], [2.402, 1.299, 8.514], [9.494, 2.258, 8.166], [4.396, 9.82, 9.493], [5.534, 8.019, 1.316], [8.293, 2.45, 3.004]], "Si": [[2.362, 7.649, 7.53], [0.961, 4.972, 8.435], [5.262, 3.141, 8.332], [1.504, 6.701, 4.915], [2.421, 1.132, 10.163], [9.072, 3.819, 8.023], [7.935, 7.399, 8.834], [6.028, 9.643, 8.968], [9.695, 7.401, 0.455], [7.113, 4.368, 10.446], [0.94, 0.233, 2.815], [2.445, 3.694, 4.93], [0.132, 1.764, 5.112], [6.962, 5.173, 6.796], [3.863, 8.645, 5.849], [2.048, 8.232, 2.36], [0.695, 9.617, 9.659], [2.626, 2.672, 7.688], [3.56, 4.662, 2.329], [10.062, 0.866, 7.542], [7.952, 9.458, 6.815], [4.844, 7.573, 3.015], [8.942, 3.734, 2.254], [6.556, 7.475, 4.931], [5.561, 7.213, 10.522], [0.713, 4.89, 0.877], [5.552, 0.505, 6.383], [5.127, 2.54, 0.553]]}}, "structure_relaxed_by_dft": {"cubic_cell_side_angstrom": 10.716, "positions_angstrom": {"Al": [[7.205, 8.669, 1.894], [3.038, 8.678, 10.234], [3.87, 10.577, 3.748], [7.942, 1.982, 4.605]], "B": [[6.281, 0.532, 2.088], [9.886, 5.711, 4.197], [0.45, 2.282, 1.043], [4.876, 0.328, 10.122]], "N": [[4.069, 1.323, 10.677], [2.151, 7.991, 5.855], [6.659, 8.234, 9.639], [1.969, 10.279, 10.524], [9.25, 4.965, 3.389], [10.456, 3.513, 1.328], [4.877, 7.719, 4.837], [6.407, 10.0, 7.367], [4.239, 10.339, 5.595], [5.969, 3.219, 9.917]], "O": [[0.198, 1.092, 1.672], [10.155, 5.049, 7.915], [8.962, 10.715, 6.686], [6.597, 1.187, 5.325], [0.617, 1.165, 6.566], [6.329, 5.808, 10.567], [3.094, 2.785, 6.123], [1.315, 3.57, 7.762], [10.541, 10.626, 8.761], [2.464, 0.647, 3.148], [0.912, 9.346, 2.579], [7.257, 6.334, 7.868], [8.966, 6.739, 9.871], [7.793, 4.201, 1.185], [2.341, 7.825, 0.886], [3.71, 3.484, 8.598], [2.087, 4.857, 1.735], [4.102, 7.27, 9.931], [1.093, 4.942, 10.027], [6.186, 1.776, 1.497], [10.559, 6.501, 5.02], [6.858, 5.958, 5.385], [8.138, 4.076, 6.718], [6.237, 0.29, 9.921], [8.638, 7.895, 1.497], [9.381, 2.294, 5.44], [5.307, 0.135, 2.932], [1.755, 7.008, 3.359], [4.313, 6.101, 2.607], [4.439, 3.786, 1.311], [1.731, 8.552, 8.761], [10.646, 6.295, 1.137], [10.472, 8.676, 10.519], [0.028, 0.488, 4.134], [2.107, 5.248, 5.303], [6.628, 7.628, 3.28], [8.668, 8.507, 7.916], [7.633, 8.575, 5.488], [1.487, 2.302, 0.112], [5.703, 4.322, 7.295], [1.073, 2.931, 4.529], [8.271, 4.217, 9.35], [3.491, 3.796, 3.706], [3.959, 8.143, 7.44], [7.303, 10.375, 1.856], [5.261, 1.689, 7.533], [1.894, 6.165, 7.875], [3.574, 8.796, 2.967], [2.418, 1.3, 8.517], [9.503, 2.265, 8.171], [4.404, 9.819, 9.521], [5.528, 8.023, 1.322], [8.306, 2.465, 3.017]], "Si": [[2.375, 7.649, 7.535], [0.964, 4.976, 8.444], [5.269, 3.147, 8.343], [1.499, 6.708, 4.915], [2.422, 1.133, 10.169], [9.081, 3.828, 8.026], [7.937, 7.401, 8.846], [6.037, 9.652, 8.981], [9.708, 7.407, 0.447], [7.123, 4.374, 10.456], [0.94, 0.233, 2.823], [2.445, 3.698, 4.931], [0.128, 1.757, 5.119], [6.964, 5.18, 6.798], [3.87, 8.652, 5.855], [2.058, 8.241, 2.366], [0.699, 9.627, 9.659], [2.634, 2.677, 7.694], [3.567, 4.666, 2.33], [10.068, 0.868, 7.55], [7.954, 9.467, 6.824], [4.849, 7.579, 3.02], [8.951, 3.751, 2.26], [6.563, 7.484, 4.932], [5.558, 7.216, 10.533], [0.713, 4.896, 0.881], [5.552, 0.507, 6.392], [5.133, 2.546, 0.554]]}}, "notes_on_the_results": {"known_limit": "Over the 6 cells of amorphous Si₇₉B₁₁Al₁₀ oxynitride with 17% N, 2 of the 24 B atoms have only two neighbours. The learned potential's fast quench often leaves such atoms, so boron's coordination here, and the properties that depend on it, needn't be a real glass's."}, "run_times": ["melt and quench on the learned potential PET-MAD-S 1.6 (with VASP's single points, to correct its pressure), 6 runs (96 to 104 atoms): 3,167 to 3,645 s each on 4 vCPUs (Intel Xeon).", "r²SCAN+rVV10 relaxation in VASP, 6 runs (96 to 104 atoms): 293 to 505 s each on 16 vCPUs (AMD EPYC).", "r²SCAN response to a field in VASP, 4 runs (96 to 99 atoms): 1,076 to 1,813 s each on 16 vCPUs (AMD EPYC).", "r²SCAN response to a field in VASP (again, by damped steps, as the Born charges had missed their sum rule), 4 runs (96 to 99 atoms): 1,538 to 3,022 s each on 16 vCPUs (AMD EPYC).", "r²SCAN+rVV10 force constants in VASP, 4 runs (96 to 99 atoms): 400 to 775 s each on 16 vCPUs (AMD EPYC).", "r²SCAN+rVV10 elastic constants in VASP, 6 runs (96 to 104 atoms): 730 to 1,200 s each on 16 vCPUs (AMD EPYC, Intel Xeon).", "HSE06 levels in VASP, 4 runs (96 to 99 atoms): 84 to 132 s each on 16 vCPUs (AMD EPYC, Intel Xeon).", "r²SCAN optical spectrum in VASP, 4 runs (96 to 99 atoms): 399 to 890 s each on 16 vCPUs (AMD EPYC)."]}